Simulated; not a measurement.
{"formula": "CsCdPuCl6", "space_group": "Imma", "property": "relaxed structure and formation energy", "method": {"name": "r²SCAN+U (U = 1 eV on Pu)", "program": "dft", "known_error": "On 18 oxides and halides of Np and Pu in our tests, each left out of the fit of its elements' energies, it missed measured formation enthalpies by 0.04 eV per atom on average, but, partly against estimated enthalpies, it put some halides 0.05 to 0.27 too low."}, "notes": ["A learned potential took the relaxation's first steps, and DFT finished it. No distortion of lower symmetry was looked for, except any that an order of spins or orbitals brings, so the crystal may be unstable against one.", "The values with spin–orbit coupling rest on a further run, with no atom moved and the spins started along c. All the others leave it out.", "The hull is built from a list of measured and predicted phases of these elements, in the same method. Most of those were relaxed by a learned potential and then loosely by DFT, which in a few left the potential's cell as it was.", "The energies of the metals with a U, and of O₂, F₂ and Cl₂, each have a shift that is fitted to measured formation enthalpies.", "The density takes Pu's mass number as 244.", "A label such as Cl1 counts that element's sites, in the structure's order.", "The formation energy is relative to bcc Cs, hcp Cd, Pu's fitted energy and Cl₂'s fitted energy.", "Our list of phases has no other structure of this formula, so none was compared.", "The moments on plutonium are the spins alone, without the orbital moment, which opposes the spin and is usually as large or larger. The real moments on plutonium, and their order, may be quite different, or they may vanish. With five 5f electrons plutonium's real moment is about 1 μB at most, and with six it is zero, so a larger spin here doesn't mean a larger real moment.", "Plutonium has no stable isotope, so this crystal is radioactive.", "The formation energy isn't corrected for spin–orbit coupling.", "In our tests on NpO₂ and PuO₂, the gap in r²SCAN+U was 0.9 to 1.4 eV too narrow (against the measured gaps in McCleskey et al., J. Appl. Phys. 113, 013515, 2013).", "With spin–orbit coupling a gap in r²SCAN+U is usually too narrow, so it needn't be nearer the real one than the gap without.", "r²SCAN+U can choose the wrong magnetic order, or give one to a crystal that really has none."], "caution": "Some of these results are doubtful; see the notes after them.", "values": {"formation_energy_eV_per_atom": -2.012, "energy_above_hull_meV_per_atom": 73, "band_gap_eV": 1.86, "gap_is_direct": true, "least_direct_gap_eV": 1.86, "density_g_per_cm3": 3.46, "volume_Å3_per_atom": 37.45, "magnetic_order": "ferromagnetic", "kind_of_order_is_decided_in_this_method": false, "net_moment_μB_per_formula_unit": 5.0, "band_gap_with_spin_orbit_eV": 1.74, "dimensions_of_bonding": 3, "is_polar": false, "nearest_neighbours_Å": {"Cd–Cl": 2.51, "Pu–Cl": 2.72, "Cs–Cl": 3.41}, "neighbours": {"Cs": "9 Cl (1 at 3.41, 4 at 4.05 and 4 at 4.23 Å) [2 more Cl at 4.79 Å]", "Cd": "6 Cl (2 at 2.51 and 4 at 2.68 Å) [CdCl₆ octahedron, angles 84 to 96°]", "Pu": "6 Cl (4 at 2.72 and 2 at 2.77 Å) [PuCl₆ octahedron, angles 81 to 99°]", "Cl1": "2 Cd at 2.51 Å (143° apart) and 1 Cs at 3.41 Å", "Cl2": "2 Pu at 2.77 Å (130° apart)", "Cl3": "1 Cd at 2.68 Å, 1 Pu at 2.72 Å and 2 Cs at 4.05 and 4.23 Å"}, "lowest_mixture_of_other_formulas": [{"formula": "CsCdCl3", "space_group": "P6_3/mmc", "share_of_atoms": 0.556, "formation_energy_eV_per_atom": -1.784, "structure_is_from": "the Materials Project"}, {"formula": "PuCl3", "space_group": "P6_3/m", "share_of_atoms": 0.444, "formation_energy_eV_per_atom": -2.461, "structure_is_from": "the Materials Project"}], "energy_above_that_mixture_meV_per_atom": 73}, "structure": {"cell": {"a": 9.539, "b": 10.051, "c": 14.063}, "sites": [["Cs", "4e", 0, 0.25, 0.549], ["Cd", "4c", 0.25, 0.25, 0.25], ["Pu", "4a", 0, 0, 0], ["Cl", "4e", 0, 0.25, 0.3066], ["Cl", "4e", 0, 0.25, 0.9174], ["Cl", "16j", 0.2172, 0.0603, 0.1176]], "relaxed_in": "r²SCAN+U (U = 1 eV on Pu)", "before_relaxation": {"source": "a calculated one from the Alexandria database", "space_group": "Imma", "cell": {"a": 9.575, "b": 10.063, "c": 14.101}, "sites": [["Cs", "4e", 0, 0.25, 0.56], ["Cd", "4c", 0.25, 0.25, 0.25], ["Pu", "4a", 0, 0, 0], ["Cl", "4e", 0, 0.25, 0.3139], ["Cl", "4e", 0, 0.25, 0.9241], ["Cl", "16j", 0.2147, 0.0542, 0.1194]]}}, "notes_on_the_results": {"notes": ["Through its 6 Cl, Cd shares corners with 2 Cd (Cd–Cl–Cd 143°) and 4 Pu. Through its 6 Cl, Pu shares corners with 4 Cd and 2 Pu (Pu–Cl–Pu 130°). That count leaves out Cs.", "The magnetic order is undecided, since the lowest states are too close to rank with confidence.", "Occupations of the f shells' natural orbitals, out of 1 for each spin, with U = 1 eV on Pu: Pu, majority 1.00, 0.99 × 4, 0.08, 0.06 and minority 0.05, 0.04, 0.03, 0.02, 0.01 × 2, 0.00. These 5f orbitals are found without spin–orbit coupling, which would mix them, so the real states are combinations of them.", "The electrons with a U may settle in several states, and this is the lowest that a search found in this cell.", "The band gap is direct, at the zone-boundary point k = (0, 0, 1). Both edges of the gap belong to the majority spin. The conduction bands are as low at Γ, to within 0.01 eV. Here k is in the reciprocal axes of the conventional cell."]}, "run_times": {"relaxation_and_ground_state": ["The learned potential PET-OMat, first guess at the structure, which DFT may not use (18 atoms): 8 s on 4 vCPUs (AMD EPYC).", "r²SCAN+U single point, 7 runs (18 atoms, spin-polarised): from 44 s (2×2×2 k-mesh, light settings) to 2.6 min (32 k-points, light settings) on 4 vCPUs (Intel Xeon), summing to 11 min.", "r²SCAN+U single point, 6 runs (spin-polarised, light settings): from 38 s (36 atoms, 8 k-points) to 4.3 min (72 atoms, 4 k-points) on 16 vCPUs (Intel Xeon), summing to 8.7 min.", "r²SCAN+U search for the lowest filling of the orbitals, 2 runs (18 atoms, 9 k-points, spin-polarised, light settings): 72 to 82 s each on 4 vCPUs (Intel Xeon).", "r²SCAN+U relaxation, 5 runs (spin-polarised): from 1.9 min (18 atoms, 4×4×4 k-mesh, 2 steps) to 8.7 min (36 atoms, 32 k-points, 2 steps) on 16 vCPUs (Intel Xeon), summing to 25 min.", "r²SCAN+U relaxation (72 atoms, 16 k-points, spin-polarised, 2 steps): 12 min on 32 vCPUs (Intel Xeon).", "r²SCAN+U single point with band energies, 3 runs (18 atoms, spin-polarised): from 52 s (2×2×2 k-mesh, bands at 11 k-points) to 1.9 min (4×4×4 k-mesh, bands at 37 k-points) on 16 vCPUs (Intel Xeon), summing to 4.3 min.", "r²SCAN+U+SOC single point with band energies, 2 runs (18 atoms, 2×2×2 k-mesh): 4.7 min (bands at 11 k-points) and 16 min (with a search for the band edges over many further k-points) on 16 vCPUs (Intel Xeon).", "Together these used 23 vCPU-hours."]}}